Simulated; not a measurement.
{"formula": "Y2ScZr", "space_group": "Amm2", "property": "magnetic moments under pressure", "method": {"name": "r²SCAN, from cells of slightly less and more volume with the shape and atoms relaxed, at 0 K", "program": "dft", "known_error": "In our tests of r²SCAN on three strongly magnetic metals, the net moment's fall with pressure was within 12% of the measured one in two of them, but three times too small in YFe₂, and in 29 crystals whose d ln m/d ln V was 1 or more, another meta-GGA found no magnetic order in half, and typically differed by a factor of two in the rest."}, "notes": ["The remaining notes are on the crystal's structure and ground state.", "r²SCAN can give a metal moments that are too large, or that the real one lacks, and can choose the wrong order."], "caution": "Some of these results are doubtful; see the notes after them.", "values": {"log_moment_slope_with_log_volume": null, "hydrostatic_bulk_modulus_GPa": 47.2}, "structure": {"cell": {"a": 5.243, "b": 3.422, "c": 12.703}, "sites": [["Y", "2a", 0, 0, 0], ["Y", "2b", 0.5, 0, 0.3378], ["Sc", "2a", 0, 0, 0.7251], ["Zr", "2b", 0.5, 0, 0.608]], "relaxed_in": "r²SCAN", "starting_structure": "a calculated one from the Alexandria database"}, "ground_state": {"method": "r²SCAN", "program": "dft", "energy_above_hull_meV_per_atom": 89, "magnetic_order": "antiferromagnetic"}, "notes_on_the_results": {"notes": ["With 2% less and more volume (steps of 0.02 in ln V), and the shape and atoms relaxed, in the same magnetic order, the pressure changes by +1.03 and −0.86 GPa, which is a bulk modulus of 47.2 GPa. Each 1% of volume changes a by 0.30%, b by 0.34% and c by 0.36%.", "The integral of the spin density's size, which is 0.34 μB per atom, changes by −6.37% when squeezed and by +18.13% when stretched. Those make no single slope, as where the spin state changes. The squeezed side alone gives a d ln m/d ln V of 3.19 and the stretched side 9.07, and neither counts as a result.", "Its elastic constants give a hydrostatic bulk modulus of 50.6 GPa instead, so the modulus and any slopes are rough."]}, "run_times": {"this_property": ["r²SCAN relaxation in a fixed cell, 6 runs (8 atoms, 396 k-points, spin-polarised): from 45 s (3 steps) to 90 s (2 steps) on 16 vCPUs, summing to 5.8 min."]}}